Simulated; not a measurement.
{"formula": "OsSi", "space_group": "P2_13", "property": "relaxed structure and ground state", "method": {"name": "vdW-DF2", "program": "VASP 6.6.1", "in_general": "The crystal is relaxed with density functional theory in VASP, a plane-wave PAW code, using vdW-DF2, a nonlocal van der Waals functional, with spin. DFT starts from a learned potential's guess (PET-MAD or PET-OMat) where that lies near the starting structure, and from the starting structure too where the guess goes far. A few collinear magnetic orders are tried wherever a moment survives, and the relaxation keeps the starting symmetry unless such an order lowers it. All this is at 0 K, for perfectly ordered crystals, without zero-point energy, spin–orbit coupling or a Hubbard U. VASP gives the energies, forces and stresses, and our own optimiser moves the atoms and the cell, with the stress corrected for the finite cutoff."}, "values": {"volume_Å3_per_atom": 15.03, "density_g_per_cm3": 12.06, "formation_energy_eV_per_atom": -0.078, "band_gap_eV": 0.42, "least_direct_gap_eV": 0.44, "magnetic_order": "none"}, "structure": {"cell": {"a": 4.936}, "sites": [["Os", "4a", 0.1374, 0.1374, 0.1374], ["Si", "4a", 0.4195, 0.4195, 0.4195]], "relaxed_in": "vdW-DF2", "starting_structure": "a measured one from the Crystallography Open Database", "before_relaxation": {"space_group": "P2_13", "cell": {"a": 4.729}, "sites": [["Os", "4a", 0.11, 0.11, 0.11], ["Si", "4a", 0.41, 0.41, 0.41]]}}, "measured": ["Measured at an unlisted temperature: a = 4.729 Å (Korst et al., Journal of Physical Chemistry 61, 1541, 1957; COD 1527671). The relaxed volume is 13.7% larger. In the measured cell, the relaxed fractional coordinates put every atom within 0.23 Å of its measured place."], "notes_on_the_results": {"notes": ["Relaxed OsSi: space group P2_13, 8 atoms in the primitive cell, 15.03 Å³ per atom, 12.06 g/cm³", "Neighbours: Os has 7 Si (1 at 2.41, 3 at 2.45 and 3 at 2.97 Å) and 6 Os at 3.03 Å. Si has 7 Os (1 at 2.41, 3 at 2.45 and 3 at 2.97 Å). The shortest Si–Si distance is 3.09 Å.", "Formation energy: −0.078 eV per atom, from hcp Os (space group P6_3/mmc) and Si (space group Fd-3m).", "Magnetism: no moments survive from a start with parallel spins.", "Band gap (vdW-DF2): 0.42 eV, indirect, from a point near k = (0.3, 0, 0) to a point near k = (0.37, 0, 0). At their nearest, the two edges' k-points lie 0.09 Å⁻¹ apart. The least direct gap is 0.44 eV, at a point near k = (0.33, 0, 0). Here k is in the reciprocal axes of the conventional cell."]}, "run_times": {"this_calculation": ["VASP, vdW-DF2 single point, 3 runs (8 atoms): from 19 s (54 k-points, spin-polarised, light settings) to 37 s (256 k-points) on 16 vCPUs, summing to 91 s.", "The learned potential PET-OMat, finite-difference Hessian to precondition DFT's relaxation (8 atoms): 10 s on 4 vCPUs (AMD EPYC).", "VASP, vdW-DF2 relaxation (8 atoms, 5×5×5 k-mesh, 5 steps): 84 s on 16 vCPUs (AMD EPYC).", "VASP, vdW-DF2 single point with band energies (8 atoms, 250 k-points, bands at 99 k-points): 59 s on 16 vCPUs (AMD EPYC).", "Together these used 63 vCPU-minutes."]}}